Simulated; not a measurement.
{"series": "The resistivity of Cl between the sites in conductors for wiring (those whose own defects typically add over 60 µΩ·cm per at.%)", "what_changes": "the conductor, and the site in a compound", "about": "These values are gathered from the members' own records, and the series may have further members that aren't given here. A pair of members is compared in the methods that have both. The methods disagree on it if two put it in opposite orders, each by more than any stated margin, and it's otherwise too close to tell if one is within that margin. Signs are counted likewise. A percentage is null where the mean size is within the margin. Agreement between methods doesn't show that they're right.", "quantities": [{"quantity": "the added resistivity in the dilute limit, in µΩ·cm per at.%, as a mean over directions", "methods_and_checks": ["The cold residual resistivity of a lone relaxed defect, by plane-wave PAW DFT, with no spin–orbit coupling. This method passed its lab check on elemental metals. The main method differed from the measured residual resistivities of 67 solutes and vacancies, in 12 elemental metals, by 30% on average, where our limit for passing is 35%. The 6 vacancies were off by a factor of 1.6 on average (5 too high), and the 12 solutes in cobalt by a factor of 1.6 on average (11 too low). The worst was a magnetic solute, too low by a factor of 4.9 in r²SCAN, but within a quarter in three other functionals. The main method differed from 6 less certain values, among them Ru's only two, by a factor of 2.3 on average. We found no measurement for Rh, Ir or a compound."], "members": [{"member": "CoSi: Cl between the sites", "note": "Its final runs have a smearing of 0.03 eV, in place of our usual 0.1, unless this note says otherwise. Defects add very much in this crystal, as they do in semimetals. The value is only the slope at vanishing concentration, with the pure, cold crystal's Fermi level. A whole at.% would shift and blur the bands, and may add far less, as it may at room temperature. The small cell's value is 39% higher, so the large one's may not have converged. A host atom has moved 0.75 Å from its site, so the name says only how the defect began, and the method is less reliable for it. Its r²SCAN energy of formation is about 0.4 eV lower than in the small cell, and so may not have converged. In r²SCAN, PBEsol, RPBE and LAK the program warns that the defect's disturbance fills the supercell.", "r²SCAN": 1650.0, "PBEsol": 1370.0, "RPBE": 1340.0, "LAK": 1970.0}, {"member": "MoSi2: Cl between the sites", "note": "Defects add very much in this crystal, as they do in semimetals. The value is only the slope at vanishing concentration, with the pure, cold crystal's Fermi level. A whole at.% would shift and blur the bands, and may add far less, as it may at room temperature. Its r²SCAN energy of formation is about 0.3 eV lower than in the small cell, and so may not have converged. In r²SCAN, PBEsol, RPBE and LAK the program warns that the defect's disturbance fills the supercell.", "r²SCAN": 71.0, "PBEsol": 64.0, "RPBE": 65.6, "LAK": 79.6}, {"member": "Al3Nb: Cl between the sites", "note": "Its final runs have a smearing of 0.03 eV, in place of our usual 0.1, unless this note says otherwise. Defects add very much in this crystal, as they do in semimetals. The value is only the slope at vanishing concentration, with the pure, cold crystal's Fermi level. A whole at.% would shift and blur the bands, and may add far less, as it may at room temperature. The small cell's value is 18% higher, so the large one's may not have converged. Its r²SCAN energy of formation is about 0.4 eV lower than in the small cell, and so may not have converged. Another form lies within 0.04 eV, and may be the real one.", "r²SCAN": 47.8, "PBEsol": 44.3, "RPBE": 44.9, "LAK": 51.8}, {"member": "RhSi: Cl as an extra atom that has pushed Si off its site", "note": "Defects add very much in this crystal, as they do in semimetals. The value is only the slope at vanishing concentration, with the pure, cold crystal's Fermi level. A whole at.% would shift and blur the bands, and may add far less, as it may at room temperature. A host atom has moved 2.21 Å from its site, so the method is less reliable for it. Its r²SCAN energy of formation is about 0.3 eV lower than in the small cell, and so may not have converged. Even the large cell's outer half moves by 0.04 Å (rms), where under 0.01 is usual, so the defect's resistivity and energy may depend on the cell.", "r²SCAN": 235.0, "PBEsol": 241.0, "RPBE": 254.0, "LAK": 244.0}, {"member": "VSi2: Cl between the sites", "note": "Defects add very much in this crystal, as they do in semimetals. The value is only the slope at vanishing concentration, with the pure, cold crystal's Fermi level. A whole at.% would shift and blur the bands, and may add far less, as it may at room temperature.", "r²SCAN": 95.2, "PBEsol": 86.6, "RPBE": 89.0, "LAK": 99.9}, {"member": "WSi2: Cl between the sites", "note": "Defects add very much in this crystal, as they do in semimetals. The value is only the slope at vanishing concentration, with the pure, cold crystal's Fermi level. A whole at.% would shift and blur the bands, and may add far less, as it may at room temperature. Its r²SCAN energy of formation is about 0.3 eV lower than in the small cell, and so may not have converged. In r²SCAN and LAK the program warns that the defect's disturbance fills the supercell.", "r²SCAN": 50.9, "PBEsol": 48.1, "RPBE": 48.3, "LAK": 51.0}, {"member": "Al3Ta: Cl between the sites", "note": "Defects add very much in this crystal, as they do in semimetals. The value is only the slope at vanishing concentration, with the pure, cold crystal's Fermi level. A whole at.% would shift and blur the bands, and may add far less, as it may at room temperature. Its r²SCAN energy of formation is about 0.3 eV lower than in the small cell, and so may not have converged. Spin–orbit coupling, which these values lack, raises the small cell's by 93%. Another form lies within 0.04 eV, and may be the real one.", "r²SCAN": 35.6, "PBEsol": 33.4, "RPBE": 36.0, "LAK": 36.4}, {"member": "Al3V: Cl between the sites", "note": "Its final runs have a smearing of 0.03 eV, in place of our usual 0.1, unless this note says otherwise. Defects add very much in this crystal, as they do in semimetals. The value is only the slope at vanishing concentration, with the pure, cold crystal's Fermi level. A whole at.% would shift and blur the bands, and may add far less, as it may at room temperature. A host atom has moved 0.72 Å from its site, so the name says only how the defect began, and the method is less reliable for it. In LAK the program warns that the defect's disturbance fills the supercell.", "r²SCAN": 207.0, "PBEsol": 184.0, "RPBE": 178.0, "LAK": 193.0}, {"member": "Al5W: Cl between the sites", "note": "Defects add very much in this crystal, as they do in semimetals. The value is only the slope at vanishing concentration, with the pure, cold crystal's Fermi level. A whole at.% would shift and blur the bands, and may add far less, as it may at room temperature. Its r²SCAN energy of formation is about 0.3 eV lower than in the small cell, and so may not have converged.", "r²SCAN": 20.1, "PBEsol": 20.9, "RPBE": 21.0, "LAK": 20.4}, {"member": "Al6Re: Cl between the sites", "note": "Defects add very much in this crystal, as they do in semimetals. The value is only the slope at vanishing concentration, with the pure, cold crystal's Fermi level. A whole at.% would shift and blur the bands, and may add far less, as it may at room temperature. A host atom has moved 0.85 Å from its site, so the name says only how the defect began, and the method is less reliable for it.", "r²SCAN": 44.1, "PBEsol": 45.4, "RPBE": 46.5, "LAK": 42.4}, {"member": "Al8Mo3: Cl between the sites", "note": "Defects add very much in this crystal, as they do in semimetals. The value is only the slope at vanishing concentration, with the pure, cold crystal's Fermi level. A whole at.% would shift and blur the bands, and may add far less, as it may at room temperature. The small cell's value is 68% lower, so the large one's may not have converged. Its r²SCAN energy of formation is about 0.4 eV lower than in the small cell, and so may not have converged. In r²SCAN, PBEsol, RPBE and LAK the program warns that the defect's disturbance fills the supercell.", "r²SCAN": 14700.0, "PBEsol": 14000.0, "RPBE": 14600.0, "LAK": 16600.0}, {"member": "FeSi2 (α phase, with no vacancies): Cl as an extra atom that has pushed Fe off its site"}, {"member": "HfSi: Cl between the sites", "note": "Defects add very much in this crystal, as they do in semimetals. The value is only the slope at vanishing concentration, with the pure, cold crystal's Fermi level. A whole at.% would shift and blur the bands, and may add far less, as it may at room temperature. Spin–orbit coupling, which these values lack, raises the small cell's by 55%.", "r²SCAN": 60.7, "PBEsol": 60.7, "RPBE": 62.3, "LAK": 61.4}, {"member": "PtAl: Cl between the sites", "note": "Defects add very much in this crystal, as they do in semimetals. The value is only the slope at vanishing concentration, with the pure, cold crystal's Fermi level. A whole at.% would shift and blur the bands, and may add far less, as it may at room temperature. A host atom has moved 0.72 Å from its site, so the name says only how the defect began, and the method is less reliable for it. Its r²SCAN energy of formation is about 0.4 eV lower than in the small cell, and so may not have converged. In LAK the program warns that the defect's disturbance fills the supercell.", "r²SCAN": 157.0, "PBEsol": 156.0, "RPBE": 128.0, "LAK": 163.0}, {"member": "RhSi (B20): Cl between the sites, with one or more host atoms displaced", "note": "Defects add very much in this crystal, as they do in semimetals. The value is only the slope at vanishing concentration, with the pure, cold crystal's Fermi level. A whole at.% would shift and blur the bands, and may add far less, as it may at room temperature. The small cell's value is 30% higher, so the large one's may not have converged. A host atom has moved 1.42 Å from its site, so the method is less reliable for it. Its r²SCAN energy of formation is about 0.8 eV lower than in the small cell, and so may not have converged. In r²SCAN, PBEsol, RPBE and LAK the program warns that the defect's disturbance fills the supercell.", "r²SCAN": 632.0, "PBEsol": 608.0, "RPBE": 586.0, "LAK": 653.0}, {"member": "Ti3Al: Cl between the sites"}, {"member": "Ti5Si3: Cl between the sites", "note": "Defects add very much in this crystal, as they do in semimetals. The value is only the slope at vanishing concentration, with the pure, cold crystal's Fermi level. A whole at.% would shift and blur the bands, and may add far less, as it may at room temperature.", "r²SCAN": 25.9, "PBEsol": 25.9, "RPBE": 26.3, "LAK": 26.1}]}]}